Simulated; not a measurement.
{"formula": "Sc2CF2", "space_group": "R-3m", "property": "surface energy and band edges", "of": {"face": "(0 0 0 1)", "termination": "F, with Sc at 1.12 Å beneath it as cut"}, "method": {"name": "r²SCAN+rVV10 on a slab, with HSE06 for the band edges that are marked so", "program": "dft", "known_error": "In our tests on ten faces, ionisation energies were on average 0.4 eV off in HSE06 and 0.8 in r²SCAN, and up to 1.1 and 1.7 too low (MgO), and seven faces' affinities 0.3 and 0.4 eV off on average, and up to 0.9 and 1.2; the surface energy is untested."}, "notes": ["Layers, chains or molecules can stay where the learned potential left them, with forces under the limit, so the outer atoms' moves are unsure.", "The cut breaks no bond between nearest neighbours.", "The slab is bare and stoichiometric. A learned potential (PET-OMat) chose its cut and starting positions, from which r²SCAN+rVV10 relaxed it, with its middle held. A reconstruction may have been missed.", "The remaining notes are on the crystal's structure and ground state.", "The gap in r²SCAN+rVV10 is typically 20 to 30% too narrow, by our tests."], "structure": {"cell": {"a": 3.26, "c": 21.147}, "sites": [["Sc", "6c", 0, 0, 0.3931], ["C", "3a", 0, 0, 0], ["F", "6c", 0, 0, 0.2204]], "relaxed_in": "r²SCAN+rVV10", "starting_structure": "a calculated one from the Alexandria database", "slab": {"atoms": 15, "thickness_A": 21.1, "surface_cell": {"a": 3.26, "b": 3.26, "gamma": 60.0}}}, "values": {"surface_energy_J_per_m2": 0.14, "cleavage_energy_meV_per_A2": 18.0, "ionisation_energy_eV": 4.98, "electron_affinity_eV": 3.77, "ionisation_energy_hse06_eV": 5.21, "electron_affinity_hse06_eV": 3.39, "gap_at_face_eV": 1.21, "tensile_surface_stress_averaged_over_directions_N_per_m": 0.1, "outer_atoms_move_out_from_slab_middle_A": {"F": 0.0}}, "ground_state": {"method": "r²SCAN+rVV10", "program": "dft", "energy_above_hull_meV_per_atom": 21, "magnetic_order": "none"}, "notes_on_the_results": {"notes": ["The remaining notes are on the crystal's structure and ground state.", "The crystal's relaxation began in space group C2/m with 5 atoms in the primitive cell, and ended within 0.03 Å of the higher symmetry of space group R-3m.", "The crystal lies 21 meV per atom above another structure of this formula, one from our own calculations in space group P-3m1."]}, "run_times": {"this_property": ["The learned potential PET-OMat, first guess at the structure, which DFT may not use (5 atoms): 9 s on 4 vCPUs (AMD EPYC).", "The learned potential PET-OMat, screening and relaxations of candidate slabs (at most 128 atoms, 14 faces): 2.7 min on 16 vCPUs (AMD EPYC).", "r²SCAN+rVV10 relaxation in a fixed cell (10 atoms, 25 k-points, cell with vacuum, 3 steps): 8 s on 4 vCPUs (AMD EPYC).", "r²SCAN+rVV10 relaxation in a fixed cell (15 atoms, 25 k-points, cell with vacuum, 2 steps): 8 s on 16 vCPUs (Intel Xeon).", "r²SCAN+rVV10 single point, 4 runs: from 4 s (5 atoms, 196 k-points) to 9 s (15 atoms, 49 k-points, cell with vacuum) on 4 vCPUs (AMD EPYC), summing to 26 s.", "r²SCAN+rVV10 single point with band energies (15 atoms, 49 k-points, bands at 43 k-points, cell with vacuum): 7 s on 16 vCPUs (AMD EPYC).", "r²SCAN+rVV10 single point with band energies, 2 runs (5 atoms, bands at 1 k-point): 5 s (128 k-points) and 6 s (256 k-points) on 4 vCPUs (Intel Xeon).", "HSE06 single point with band energies (5 atoms, 256 k-points, bands at 2 k-points): 11 s on 16 vCPUs (AMD EPYC).", "HSE06 single point (10 atoms, 16 k-points, cell with vacuum): 6 s on 16 vCPUs (AMD EPYC).", "Together these used 55 vCPU-minutes."]}}